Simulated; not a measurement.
{"step": "MoO2Br2* → MoO2Br* + Br*", "covered_by": "Mo*, 24 in the cell, or 19.4 a nm²", "face": "tetragonal MoSi₂(112)", "about": "Part of a network of reactions for the thermal atomic layer deposition of MoSi2 on itself. The slab was cut from the crystal at rev-vdW-DF2's lattice (a = 3.215, c = 7.867 Å), and is 8.3 Å thick, with its lowest 57% of atoms held and Si outermost. In rev-vdW-DF2 it had the lowest surface energy of 19 endings of 9 low-index faces that aren't polar, each in its smallest cell, at chemical potentials midway between those of the film's equilibria with its two neighbouring solids. In rev-vdW-DF2's tests of this slab with Cl, CO and an adatom, a finer k-mesh than the energies' moved an energy of adsorption by up to 0.02 eV (1.8%), a wider cell (where the site was the same) by 0.03 eV (2.3%), and more held layers by 0.09 eV (7.4%), where the percentages are of those energies' mean size. Its outer atoms shift off their symmetric places, in patterns that lie within 0.02 eV a cell of one another. The film is taken to be this form of the crystal, though it may grow in another, or be amorphous.", "method": "Plane-wave PAW DFT in our DFT code. rev-vdW-DF2 made the structures and vibrations, from starts that learned potentials proposed, and r²SCAN+rVV10, optB88-vdW and RPBE are single points on those structures. optB88-vdW is close kin to rev-vdW-DF2, so their agreement shows little. RPBE has no dispersion, so it binds large fragments too weakly, to the slab and to each other. A star marks what is adsorbed. Energies are electronic, with no zero-point energy unless they say so. PET-MAD ran with D3 dispersion. The slab is Mo24Si60, with its lowest 48 atoms held, in a cell of 1.24 nm² by 27.5 Å, with a dipole correction. Its k-mesh is 2×2 shifted for structures and 3×3 for energies, which are extrapolated from a Gaussian smearing of 0.2 eV. Each energy had a search for lower electronic states. rev-vdW-DF2's also tested for a magnet, and the other methods have spin only where it found one. In a bond or a structure the slab's atoms are marked (s) and the layer's (l), and z is from the slab's highest atom under the layer alone. Atoms count as bonded within 1.22 times the sum of their covalent radii plus 0.1 Å, and hollows of different stacking aren't told apart. Wavenumbers are with the slab held still, so by the reduced mass the stretch of a bond to one of its atoms is too low, by up to about half where that atom is much the lighter. The layer is held still too, so the stretch of a heavy atom's bond to one of its light atoms can be several times too low. The layer serves as the surface. Its atoms stay near their places in the lowest arrangement found in which all touch the slab, and none of the slab's moves by over about 1.8 Å. Each energy is taken against that layer alone. Whatever the equation names is added to the whole layer. Whether such a layer would form, or last at a process's temperature, isn't tested here. Each reactant and product is at its lowest found, in a cell of its own with the whole layer.", "the_layer_alone_in_rev-vdW-DF2": {"copies_by_their_bonds": {"Mo to 1 Si": 9, "Mo to 2 Mo and 5 Si": 6, "Mo to 1 Mo and 2 Si": 3, "Mo to 1 Mo and 3 Si": 3, "Mo to 2 Si": 3}, "contacts_of_bonding_length_between_copies": {"Mo–Mo": 73}}, "search": "The learned potential PET-MAD began 18 scans and 40 guesses with the bonds half made, and refined the lowest. DFT tried 2 of its lowest paths, and a lower one may exist. Moves between sites are taken to be faster than the step.", "known_errors": ["Against 15 barriers of small molecules on Ru, Rh, Ir and NiAl, derived from measurements (three are those of functionals that match molecular beams, one of them RPBE), the mean absolute error was 0.41 eV (46% of the mean size) in rev-vdW-DF2, 0.50 (55%) in r²SCAN+rVV10, 0.35 (39%) in optB88-vdW and 0.16 (18%) in RPBE. On average rev-vdW-DF2 put the 7 from the gas 0.56 eV (77%) too low, the 5 splittings on the surface 0.29 eV (31%) too low and the 3 recombinations 0.28 eV (22%) too high. In rev-vdW-DF2, 29 differences between them of over 0.2 eV (0.87 on average) were 58% off, and 86% had the right sign. So rev-vdW-DF2 missed our pass mark (0.2 eV and 25%, with differences under 50% off and 85% right in sign). RPBE met it. Trends between faces are barely tested. No measured case had a halogen, a precursor or a large ligand, or was on Mo or a silicide.", "In all 26 whole reactions that were checked against tabulated enthalpies (of metal halides, carbonyls and RuO₄), all four methods put the way from the gaseous precursor to the film too far uphill, by a mean 1.6 to 1.9 eV a molecule (47% to 57% of the mean size). Their spread doesn't show this error, and how it's shared among the steps is unknown.", "That check is of clean faces. Among spectators only two values were checked, water's binding among O on Ru and CO's barrier to burning among O on Rh (with 0.44 of a layer, against the measured 0.5), and the mean absolute error was 0.18 eV (20% of the mean size) in rev-vdW-DF2, 0.33 (37%) in r²SCAN+rVV10, 0.18 (21%) in optB88-vdW and 0.27 (30%) in RPBE. These are too few for a pass.", "A lower arrangement may exist. A fragment that is no step's reactant has seldom had such a start.", "Of 161 random states and tops on covered faces, a search twice as long from another seed found one lower by over 0.1 eV for 29 (18%), by 1.12 eV at most, and only a higher one for 25. It found one for 1 of the 2 that had none.", "In 14 random cases with no spin in the narrower cells, VASP's r²SCAN+rVV10 gave the saddles' heights over their two ends within 0.008 eV of this program's on average (1.0% of their mean size), and 0.04 eV at worst."], "outcome": "On the lowest proposed path DFT couldn't converge this step's saddle, so the barrier is only an estimate, which may be too high or too low. The top is no stationary point: DFT relaxed it with its reacting coordinates held where PET-MAD's path was highest, and with springs on any other bond within the adsorbate that was about to part. ", "top_above_the_free_molecule_eV": {"clean": {"rev-vdW-DF2": -2.93, "r²SCAN+rVV10": -3.42, "optB88-vdW": -2.95, "RPBE": -1.32}}, "in_rev-vdW-DF2": {"apart": {"MoO2Br2*": "Mo to 7 Mo; Br to 2 Mo; Br to 1 Mo; O to 3 Mo; O to 2 Mo"}, "at_the_top": {"bonds_to_the_slab_Å": {"Mo1–Mo(l)": [2.66, 2.72, 2.78, 2.8, 2.88, 2.9], "Br2–Mo(l)": [2.68, 2.79], "Br3–Mo(l)": [2.47], "O4–Mo(l)": [2.1, 2.1, 2.14], "O5–Mo(l)": [2.03, 2.12]}, "own_bonds_Å": {"Mo1–Br2": 3.04, "Mo1–O4": 2.13, "Mo1–O5": 1.98}, "bader_charge_e": -2.5, "bader_charges_e": {"Mo1": 0.78, "Br2": -0.52, "Br3": -0.51, "O4": -1.16, "O5": -1.09}, "work_function_eV": {"the_layer_alone": 4.26, "with_it": 4.73}, "structure_Å": "Mo1 0.00 0.00 3.10; Br2 0.59 2.47 4.75; Br3 1.39 -2.97 4.80; O4 2.10 0.36 3.02; O5 -1.89 -0.26 3.62; Mo(l) -0.25 -0.37 0.48; Mo(l) 0.66 -2.72 2.45; Mo(l) 2.11 -1.00 1.37; Mo(l) -0.97 2.06 1.46; Mo(l) -1.93 -1.68 2.17; Mo(l) 1.47 2.15 2.12; Mo(l) 0.39 4.38 2.87; Mo(l) 4.12 0.37 2.45; Mo(l) -3.33 0.89 2.59"}}, "doubts": ["Some of these results are doubtful; see the notes after them."], "notes_on_the_results": {"doubts": ["MoO2Br2* moves an atom of the slab or the layer by 1.02 Å, so it doesn't simply lie on the face as that was cut.", "In rev-vdW-DF2 2 of 4 starts of MoO2Br2* didn't stay as they were. The lowest of those became MoO2* + 2 Br*, 1.20 eV below the given state, which may be short-lived.", "On PET-MAD 81 of 112 starts of MoO2Br2* broke up, so it may split as it lands. Its state is only the lowest that stayed whole.", "The top moves distant atoms of the slab or the layer by up to 0.53 Å, so its energy may include a change of the face itself."]}, "run_times": ["a search for a fragment's layers with the learned potential PET-MAD (112 atoms): 2,851 s on 16 vCPUs (AMD EPYC).", "anneals by molecular dynamics, and relaxations with a learned potential, and not DFT (108 atoms): 99 s on one shared H100.", "relaxations with a learned potential, and not DFT (108 atoms): 1 s on one shared H100.", "rev-vdW-DF2 relaxation of a slab in our DFT code, 5 runs (108 atoms): 120 to 332 s each on 16 vCPUs (AMD EPYC, Intel Xeon).", "rev-vdW-DF2 single point on a slab in our DFT code, with a search for lower electronic states, 4 runs (108 to 113 atoms): 69 to 1,472 s each on 16 vCPUs (AMD EPYC, Intel Xeon).", "a search for a fragment's poses with the learned potential PET-MAD (113 atoms): 2,459 s on 16 vCPUs (AMD EPYC).", "a search for a step's saddles with the learned potential PET-MAD (113 atoms): 1,742 s on 16 vCPUs (Intel Xeon).", "rev-vdW-DF2 search for a saddle and its ends in our DFT code, with the learned potential PET-MAD choosing the steps (113 atoms): 3,458 s on 16 vCPUs (AMD EPYC).", "r²SCAN+rVV10 single point on a slab in our DFT code, with a search for lower electronic states, 2 runs (108 to 113 atoms): 256 to 704 s each on 16 vCPUs (AMD EPYC, Intel Xeon).", "optB88-vdW single point on a slab in our DFT code, with a search for lower electronic states, 2 runs (108 to 113 atoms): 64 to 135 s each on 16 vCPUs (AMD EPYC, Intel Xeon).", "RPBE single point on a slab in our DFT code, with a search for lower electronic states, 2 runs (108 to 113 atoms): 66 to 173 s each on 16 vCPUs (AMD EPYC, Intel Xeon).", "rev-vdW-DF2 force constants of an adsorbate by finite differences in our DFT code (113 atoms): 718 s on 16 vCPUs (Intel Xeon)."]}